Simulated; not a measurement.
{"formula": "NiPt(NH3)4(C2O4)2·4H2O", "space_group": "I222", "property": "magnetic ground state among collinear orders", "method": {"name": "r²SCAN+U+rVV10 (U = 2.4 eV on Ni)", "program": "dft", "known_error": "On oxides and halides with a U in our tests, it told rightly whether a magnet has a net moment or is an antiferromagnet in 158 of 184, missed measured ordered moments by 0.3 μB on average, and gave an order to 10 of 11 that really have none. Its competing phases and elements may have used any of our builds. Put on one zero, their energies agreed within 0.13 meV per atom in nine of ten, but about one magnetic run in fifty ended in another state."}, "notes": ["The moments are spins alone, and a site's is that within a sphere whose radius is about 0.4 of its atom's shortest bond.", "The values with spin–orbit coupling rest on a further run, with no atom moved and the spins started along c. All the others leave it out.", "In our tests on oxides of divalent Mn or Ni, the gap in r²SCAN with a U was mostly too narrow, by up to 1.8 eV.", "With spin–orbit coupling a gap in r²SCAN+U+rVV10 is usually too narrow, so it needn't be nearer the real one than the gap without."], "caution": "Some of these results are doubtful; see the notes after them.", "values": {"magnetic_order": "ferromagnetic", "kind_of_order_is_decided_in_this_method": false, "net_moment_μB_per_formula_unit": 2.0, "magnetisation_T": 0.062, "site_moments_μB": {"Ni": 1.72}, "with_spin_orbit": {"sizes_of_spin_moments_μB": {"Ni": 1.71}, "net_spin_moment_μB_per_formula_unit": 2.0}, "without_it_on_the_same_k_points": {"sizes_of_spin_moments_μB": {"Ni": 1.72}, "net_spin_moment_μB_per_formula_unit": 2.0}, "list_of_orders": [{"order": "spins opposed in all of the Ni–Ni pairs at 7.07 Å, all at 7.10 Å and half at 9.01 Å", "energy_meV_per_magnetic_atom": -0.4}, {"order": "spins opposed in all of the Ni–Ni pairs at 7.07 Å, none at 7.10 Å and half at 9.01 Å", "energy_meV_per_magnetic_atom": -0.4}, {"order": "parallel spins", "energy_meV_per_magnetic_atom": 0}, {"order": "spins opposed in none of the Ni–Ni pairs at 7.07 Å, none at 7.10 Å and all at 9.01 Å", "energy_meV_per_magnetic_atom": 0.0}]}, "structure": {"cell": {"a": 7.075, "b": 7.098, "c": 14.968}, "sites": [["N", "8k", 0.2081, 0.0018, 0.5954], ["H", "8k", 0.0038, 0.3898, 0.6881], ["H", "8k", 0.14, 0.4988, 0.4456], ["H", "8k", 0.1502, 0.0127, 0.6578], ["H", "8k", 0.2019, 0.3861, 0.0887], ["H", "8k", 0.2099, 0.3829, 0.9055], ["Ni", "2a", 0, 0, 0], ["Pt", "2c", 0, 0, 0.5], ["C", "8k", 0.0041, 0.1098, 0.8206], ["O", "4e", 0.283, 0, 0], ["O", "4j", 0, 0.5, 0.3516], ["O", "8k", 0.0025, 0.1896, 0.8965], ["O", "8k", 0.0121, 0.1883, 0.7468]], "relaxed_in": "r²SCAN+U+rVV10 (U = 2.4 eV on Ni)", "starting_structure": "a calculated one from the Open Quantum Materials Database"}, "ground_state": {"method": "r²SCAN+U+rVV10", "program": "dft", "energy_above_hull_meV_per_atom": 47}, "notes_on_the_results": {"notes": ["By their coarse meshes of k-points, the list's energies can be several meV off.", "The magnetic order is undecided, since the lowest states are too close to rank with confidence. One of them has opposed spins and no net moment, and the values are for another. The spins lie 7.1 Å or more apart and hardly couple, so they would be paramagnetic at all but the lowest temperatures.", "No state is clearly lower than this one, of those found from six collinear starts. The list's distances and energies, per Ni, are from rougher runs with fewer k-points, on the structure relaxed from parallel spins. With the full k-points, and relaxed only where that promised a gain, the best other state lies 0.4 meV per Ni lower. That is so slight that parallel spins are shown by convention. The list leaves out further states, from 0.0 up."]}}